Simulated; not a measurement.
{"formula": "ZnMnCr4S8", "space_group": "F-43m", "property": "magnetic ordering temperature, exchange couplings and magnons", "method": {"name": "r²SCAN fit to collinear orders' energies, with a classical Monte Carlo", "program": "The DFT code and UppASD 6.0.2", "known_error": "On insulators in our tests, it came within a quarter of the measured ordering temperature for 8 of 17, and was mostly too high."}, "notes": ["The couplings are from the energies of collinear orders, with the relaxed crystal held. 17 runs were made, in cells of up to 28 atoms. The k-meshes have 32 to 64 points.", "In a ferrimagnet the Curie–Weiss temperature describes only the susceptibility far above the transition, and says little about the transition itself.", "The magnons are from linear spin-wave theory without anisotropy.", "The Curie–Weiss temperature is much rougher than an ordering temperature, and can have the wrong sign where couplings compete.", "A coupling's neighbours are the number of such pairs that an atom of its first site has, on average.", "For Cr, Mn, Fe and Ni, r²SCAN's couplings are about 1.2 to 2.2 times too strong (judging by Alaei et al., arXiv:2504.15764). Classical spins order too low, which partly hides that in the temperature.", "The remaining notes are on the crystal's structure and ground state.", "r²SCAN can choose the wrong magnetic order, or give one to a crystal that really has none."], "caution": "The crystal's structure or ground state is in some doubt; see the notes after the results.", "values": {"curie_temperature_K": 59, "mean_field_temperature_K": 138, "curie_weiss_temperature_K": 55, "model_keeps_the_order": true, "magnon_bandwidth_meV": 43, "spin_wave_stiffness_meV_Å2": 44, "exchange_stiffness_pJ_per_m": 0.48, "mean_spins_with_what_they_induce_μB": {"Mn": 5.0, "Cr": 3.0}, "chief_couplings": [{"pair": "Cr–Cr", "distance_Å": 3.54, "neighbours": 3, "spins": "parallel", "J_meV": 8.9}, {"pair": "Cr–Cr", "distance_Å": 3.56, "neighbours": 3, "spins": "parallel", "J_meV": 6.5}, {"pair": "Cr–Cr", "distance_Å": 7.1, "neighbours": 6, "spins": "parallel", "J_meV": -1.4}, {"pair": "Cr–Cr", "distance_Å": 7.1, "neighbours": 6, "spins": "parallel", "J_meV": -0.5}, {"pair": "Mn–Cr", "distance_Å": 4.16, "neighbours": 12, "spins": "opposed", "J_meV": 0.21}, {"pair": "Mn–Cr", "distance_Å": 6.53, "neighbours": 12, "spins": "opposed", "J_meV": -1.2}, {"pair": "Mn–Cr", "distance_Å": 6.53, "neighbours": 4, "spins": "opposed", "J_meV": 0.4}, {"pair": "Mn–Mn", "distance_Å": 7.1, "neighbours": 12, "spins": "parallel", "J_meV": -0.27}]}, "structure": {"cell": {"a": 10.045}, "sites": [["Zn", "4a", 0, 0, 0], ["Mn", "4c", 0.25, 0.25, 0.25], ["Cr", "16e", 0.6246, 0.6246, 0.6246], ["S", "16e", 0.3861, 0.3861, 0.3861], ["S", "16e", 0.8651, 0.8651, 0.8651]], "relaxed_in": "r²SCAN", "starting_structure": "a calculated one from the Materials Project"}, "ground_state": {"method": "r²SCAN", "program": "dft", "energy_above_hull_meV_per_atom": 1, "magnetic_order": "ferrimagnetic"}, "notes_on_the_results": {"notes": ["They are fitted to E = −Σ J e·e over pairs of unit vectors, so a positive J favours parallel spins. There are 9 couplings, out to 7.1 Å, which take in those of longer bonds. Of the couplings, 1 is too small to tell from none, and taken as none. The fit misses the energies by 0.25 meV per spin, where those energies span 27 meV per spin.", "All of one atom's couplings add up to: Mn +7.19, Cr +37.6 meV. In such a sum each counts as positive where it favours this order. In the model, parallel spins lie 4.2 meV per spin above this order, with the structure held.", "In the model this order is stable against every small turn, so no spiral, canting or other order lies lower.", "With the same couplings, quantum spins that all had one S would have mean-field and Curie–Weiss temperatures (S + 1)/S times as large as these classical ones. But the model's moments differ in size, and if the real spins do too, no such factor holds.", "The remaining notes are on the crystal's structure and ground state.", "Without a U, the gap in r²SCAN of a compound with moments on an open d shell can be several times too narrow."]}, "run_times": {"this_property": ["r²SCAN single point, 13 runs (spin-polarised): from 17 s (14 atoms, 4×4×4 k-mesh) to 70 s (28 atoms, 36 k-points) on 4 vCPUs (AMD EPYC), summing to 9.0 min.", "r²SCAN single point, 4 runs (28 atoms, 36 k-points, spin-polarised): 15 to 24 s each on 16 vCPUs (AMD EPYC), summing to 85 s.", "UppASD, classical Heisenberg Monte Carlo temperature scan with the model's ground state and spin waves (5 spins and 70 couplings per cell, supercells of some thousands of spins): 26 s on 16 vCPUs (AMD EPYC).", "Together these used 66 vCPU-minutes."]}}